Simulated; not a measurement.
{"formula": "Ca2RhZn", "space_group": "Amm2", "property": "relaxed structure and formation energy", "method": {"name": "r²SCAN", "program": "dft", "known_error": "On alloys and other crystals with few anions or none in our tests, it missed measured formation enthalpies by 0.05 eV per atom and volumes by 1.5% on average. Its competing phases and elements may have used any of our builds. Put on one zero, their energies agreed within 0.13 meV per atom in nine of ten, but about one magnetic run in fifty ended in another state."}, "notes": ["A learned potential took the relaxation's first steps, and DFT finished it. No distortion of lower symmetry was looked for, except any that an order of spins or orbitals brings, so the crystal may be unstable against one.", "The hull is built from a list of measured and predicted phases of these elements, in the same method. Most of those were relaxed by a learned potential and then loosely by DFT, which in a few left the potential's cell as it was.", "In our tests the cohesive energies of 22 transition metals missed by 0.4 eV per atom on average, and a compound carries its elements' errors in proportion.", "The states at the Fermi level are averaged over about 0.1 eV.", "A label such as Ca1 counts that element's sites, in the structure's order.", "The formation energy is relative to fcc Ca, fcc Rh and hcp Zn."], "values": {"formation_energy_eV_per_atom": -0.397, "energy_above_hull_meV_per_atom": 22, "cohesive_energy_eV_per_atom": 3.17, "band_gap_eV": 0.0, "states_at_fermi_level_per_eV_per_atom": 0.41, "unenhanced_sommerfeld_coefficient_mJ_per_K2_per_mol_of_atoms": 0.97, "density_g_per_cm3": 4.3, "volume_Å3_per_atom": 24.01, "magnetic_order": "none", "dimensions_of_bonding": 3, "is_polar": true, "nearest_neighbours_Å": {"Rh–Zn": 2.47, "Ca–Rh": 3.02, "Ca–Zn": 3.03}, "neighbours": {"Ca1": "3 Rh (2 at 3.02 and 1 at 3.24 Å), 4 Zn at 3.11 Å and 6 Ca (2 at 3.70 and 4 at 3.80 Å)", "Ca2": "3 Zn (2 at 3.03 and 1 at 3.21 Å), 4 Rh at 3.11 Å and 6 Ca (2 at 3.70 and 4 at 3.80 Å)", "Rh": "2 Zn at 2.47 Å (117° apart) and 7 Ca (2 at 3.02, 4 at 3.11 and 1 at 3.24 Å)", "Zn": "2 Rh at 2.47 Å (117° apart) and 7 Ca (2 at 3.03, 4 at 3.11 and 1 at 3.21 Å)"}, "lowest_mixture_of_other_formulas": [{"formula": "Ca3Rh2Zn2", "space_group": "Pbcm", "share_of_atoms": 0.583, "formation_energy_eV_per_atom": -0.463, "structure_is_from": "Alexandria"}, {"formula": "Ca3RhZn2", "space_group": "Pnma", "share_of_atoms": 0.25, "formation_energy_eV_per_atom": -0.379, "structure_is_from": "Alexandria"}, {"formula": "Ca3Rh", "space_group": "Pnma", "share_of_atoms": 0.167, "formation_energy_eV_per_atom": -0.305, "structure_is_by_analogy": true}], "energy_above_that_mixture_meV_per_atom": 19}, "structure": {"cell": {"a": 4.213, "b": 4.231, "c": 10.775}, "sites": [["Ca", "2a", 0, 0, 0], ["Ca", "2b", 0.5, 0, 0.2822], ["Rh", "2a", 0, 0, 0.6998], ["Zn", "2b", 0.5, 0, 0.5802]], "relaxed_in": "r²SCAN", "before_relaxation": {"source": "a calculated one from the Alexandria database", "space_group": "Amm2", "cell": {"a": 4.286, "b": 4.202, "c": 10.8}, "sites": [["Ca", "2a", 0, 0, 0], ["Ca", "2b", 0.5, 0, 0.2832], ["Rh", "2a", 0, 0, 0.7028], ["Zn", "2b", 0.5, 0, 0.5795]]}}, "notes_on_the_results": {"notes": ["The crystal lies 22 meV per atom above another structure of this formula, one from Alexandria in space group P2_1/m. That structure has a formation energy of −0.418 eV per atom and 24.0 Å³ per atom, and is listed with 8 atoms in its primitive cell. On its own mesh of k-points, that structure's gap is zero in r²SCAN.", "No lower state came from starting with parallel or opposed spins."]}, "run_times": {"relaxation_and_ground_state": ["The learned potential PET-MAD, first guess at the structure, which DFT may not use (4 atoms): 16 s on 4 vCPUs (AMD EPYC).", "r²SCAN single point, 10 runs: from 5 s (4 atoms, 400 k-points, light settings) to 19 s (8 atoms, 240 k-points, spin-polarised, light settings) on 4 vCPUs (AMD EPYC), summing to 2.1 min.", "r²SCAN single point, 2 runs (8 atoms, spin-polarised, light settings): 7 s (200 k-points) and 8 s (240 k-points) on 16 vCPUs (AMD EPYC).", "r²SCAN relaxation (4 atoms, 420 k-points, 5 steps): 11 s on 4 vCPUs (AMD EPYC).", "r²SCAN relaxation (4 atoms, 2,304 k-points, 5 steps): 20 s on 16 vCPUs (AMD EPYC).", "r²SCAN single point with band energies (4 atoms, 480 k-points, bands at 347 k-points): 23 s on 4 vCPUs (AMD EPYC).", "Together these used 21 vCPU-minutes."]}}